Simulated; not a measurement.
{"formula": "LaCo2SnSb", "space_group": "P4/nmm", "property": "altermagnetism and spin splitting", "method": {"name": "r²SCAN", "program": "dft", "known_error": "Its classing of a given order agreed with a second analysis for all 137 antiferromagnets in our tests, so it is as sure as the calculated order and structure."}, "notes": ["These values belong to the calculated collinear order, which may well not be the real one, and another order would have others.", "The values leave out spin–orbit coupling.", "The remaining notes are on the crystal's structure and ground state.", "r²SCAN puts the magnetic metals Cr, Fe and Co too low in energy beside many of their compounds, so one that has been made can seem unstable, most of all where that element is among its competing phases. r²SCAN puts grey tin, the reference for Sn, about 0.1 eV per atom too far below white tin, the metal (against the real difference in Mehl et al., arXiv:2010.07168). So a metal's formation energy can be about 0.1 eV too high for each Sn atom, as our fit to measured intermetallics also finds, with a wide scatter. That changes its energy above the hull only where elemental Sn is a competing phase.", "r²SCAN can give a metal moments that are too large, or that the real one lacks, and can choose the wrong order."], "caution": "The crystal's structure or ground state is in some doubt; see the notes after the results.", "values": {"is_altermagnet": false, "largest_spin_moment_within_a_sphere_μB": 1.18}, "structure": {"origin_choice": 2, "cell": {"a": 4.43, "c": 10.188}, "sites": [["La", "2c", 0.25, 0.25, 0.2406], ["Co", "2a", 0.75, 0.25, 0], ["Co", "2c", 0.25, 0.25, 0.6285], ["Sn", "2b", 0.75, 0.25, 0.5], ["Sb", "2c", 0.25, 0.25, 0.8728]], "relaxed_in": "r²SCAN", "starting_structure": "a calculated one from the Open Quantum Materials Database"}, "ground_state": {"method": "r²SCAN", "program": "dft", "energy_above_hull_meV_per_atom": 197, "magnetic_order": "antiferromagnetic", "kind_of_order_is_decided_in_this_method": false}, "notes_on_the_results": {"notes": ["In the calculated order, spins are parallel out to 9.91 Å, and opposed in all of the Co1–Co1 pairs at 10.19 Å and in all at 10.66 Å. That leaves out the Co atoms with smaller moments. An element's sites are numbered as they come in the structure. The real crystal's pattern can be another.", "It isn't an altermagnet, since a translation takes one spin's atoms to the other's, which makes the two spins' bands the same at every k-point. None of the orders that were searched is one.", "The remaining notes are on the crystal's structure and ground state.", "The magnetic order is undecided, since the lowest states are too close to rank with confidence."]}}